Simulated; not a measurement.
{"step": "TaH2(Cp)* → TaH2* + (Cp)*", "abbreviations": {"Cp": "cyclopentadienyl, C5H5"}, "face": "ε-TaN(10-11)", "about": "Part of a network of reactions for the thermal atomic layer deposition of TaN on itself. The slab was cut from the crystal at rev-vdW-DF2's lattice (a = 5.210, c = 2.913 Å), and is 9.2 Å thick, with its lowest 58% of atoms held and N outermost. In rev-vdW-DF2 it had the lowest surface energy of 12 endings with the film's own formula, of 4 low-index faces that aren't polar, each in its smallest cell. In rev-vdW-DF2's tests of this slab with Cl, CO and an adatom, a finer k-mesh than the energies' moved an energy of adsorption by up to 0.02 eV (0.7%), a wider cell (where the site was the same) by 0.006 eV (0.3%), and more held layers by 0.03 eV (1.1%), where the percentages are of those energies' mean size. Vibrations are taken on a rigid slab, so by the reduced mass the stretch of a bond to one of its N, other than H's, can be a quarter or more too low. The film is taken to be this form of the crystal, though it may grow in another, or be amorphous.", "method": "Plane-wave PAW DFT in our DFT code. rev-vdW-DF2 made the structures and vibrations, from starts that learned potentials proposed, and r²SCAN+rVV10, optB88-vdW and RPBE are single points on those structures. optB88-vdW is close kin to rev-vdW-DF2, so their agreement shows little, and RPBE has no dispersion, so it binds large fragments too weakly. A star marks what is adsorbed. Each fragment is alone in its cell on a clean face, where a film that grows is crowded and rough. Energies are electronic, with no zero-point energy unless they say so. The slab is Ta48N48, with its lowest 56 atoms held, in a cell of 1.12 nm² by 27.5 Å, with a dipole correction. Its k-mesh is 2×2 shifted for structures and 3×3 shifted for energies, which are extrapolated from a Gaussian smearing of 0.2 eV. Each energy had a search for lower electronic states. rev-vdW-DF2's also tested for a magnet, and the other methods have spin only where it found one. Wavenumbers are with the slab held still, so by the reduced mass the stretch of a bond to one of its atoms is too low, by up to about half where that atom is much the lighter. Reactants and products are each at their lowest found, and apart, from runs that aren't among those timed here. Atoms count as bonded within 1.22 times the sum of their covalent radii plus 0.1 Å, and hollows of different stacking aren't told apart.", "search": "The learned potential PET-MAD began 32 scans, and refined the lowest. Another learned potential climbed from 32 copies of the lowest tops. DFT tried 2 of the lowest paths, and a lower one may exist. Moves between sites and conformers are taken to be faster than the step. One calculator jumped between all these structures, which is the likely cause of any warning on its trajectory's energy.", "known_errors": ["Against 15 barriers of small molecules on Ru, Rh, Ir and NiAl, derived from measurements (three are those of functionals that match molecular beams, one of them RPBE), the mean absolute error was 0.41 eV (46% of the mean size) in rev-vdW-DF2, 0.50 (55%) in r²SCAN+rVV10, 0.35 (39%) in optB88-vdW and 0.16 (18%) in RPBE. On average rev-vdW-DF2 put the 7 from the gas 0.56 eV (77%) too low, the 5 splittings on the surface 0.29 eV (31%) too low and the 3 recombinations 0.28 eV (22%) too high. In rev-vdW-DF2, 29 differences between them of over 0.2 eV (0.87 on average) were 58% off, and 86% had the right sign. So rev-vdW-DF2 missed our pass mark (0.2 eV and 25%, with differences under 50% off and 85% right in sign). RPBE met it. Trends between faces are barely tested. No measured case had a halogen, a precursor or a large ligand, or was on Mo or a silicide.", "In all 26 whole reactions that were checked against tabulated enthalpies (of metal halides, carbonyls and RuO₄), all four methods put the way from the gaseous precursor to the film too far uphill, by a mean 1.6 to 1.9 eV a molecule (47% to 57% of the mean size). Their spread doesn't show this error, and how it's shared among the steps is unknown.", "A random 162 steps were searched again on PET-MAD alone, about three times as hard and from another seed. In rev-vdW-DF2 its top was over 0.1 eV lower (about 14% of a typical barrier) in 24, and that much higher in 11. Only 10 of the lower ones were converged saddles that lead to the products, and those were at most 0.5 eV lower.", "As a test of the program alone, VASP made r²SCAN+rVV10 single points on the same structures for 1099 steps of smaller fragments without spin. Its barriers differed from our DFT code's by a mean 0.004 eV (0.6% of their mean size), and by at most 0.03."], "outcome": "The top is a saddle that was converged on DFT's forces, with a negative curvature along its mode. DFT relaxations from its two sides gave the structures before and after it. Those could stop at 0.05 eV/Å, so either may be a shelf and no true minimum. It's the highest point of a path of several stages, not all of which DFT followed.", "top_above_the_reactants_eV": {"rev-vdW-DF2": 1.67, "r²SCAN+rVV10": 1.73, "optB88-vdW": 1.6, "RPBE": 1.96, "range": "0.36 eV, 21% of their mean size (0.13 eV without RPBE)"}, "reaction_energy_eV": {"rev-vdW-DF2": 1.04, "r²SCAN+rVV10": 0.99, "optB88-vdW": 1.08, "RPBE": 1.74, "range": "0.75 eV, 62% of their mean size (0.09 eV without RPBE)", "signs": "agree"}, "rates": {"about": "By transition-state theory, at kT/h over the highest in free energy of the top and the two sides, with no tunnelling, diffusion or count of equivalent paths. Where two fragments meet, a constant is per site, and is to be multiplied by both coverages. The adsorbate's atoms vibrate harmonically on a rigid slab, with imaginary modes and those under 50 cm⁻¹ raised to that, which understates the entropy of what is loosely bound.", "°C": [200, 300, 400], "forward": {"rev-vdW-DF2_zero_point_change_to_the_top_eV": -0.11, "rev-vdW-DF2_prefactor_over_the_top_at_300_°C_per_s": "5.4e+12", "log10_rate_constant_per_s": {"rev-vdW-DF2": [-4.0, -1.0, 1.1], "r²SCAN+rVV10": [-4.6, -1.5, 0.7], "optB88-vdW": [-3.3, -0.4, 1.6], "RPBE": [-7.1, -3.6, -1.1], "range": [3.8, 3.2, 2.7], "range_without_RPBE": [1.3, 1.1, 0.9]}}, "backward": {"rev-vdW-DF2_zero_point_change_to_the_top_eV": 0.02, "rev-vdW-DF2_prefactor_over_the_top_at_300_°C_per_s": "4.5e+13", "log10_rate_constant_per_s": {"rev-vdW-DF2": [6.7, 8.0, 8.8], "r²SCAN+rVV10": [5.6, 7.0, 8.0], "optB88-vdW": [7.9, 8.9, 9.7], "RPBE": [11.1, 11.6, 11.9], "range": [5.5, 4.6, 3.9], "range_without_RPBE": [2.3, 1.9, 1.7]}}}, "in_rev-vdW-DF2": {"apart": {"TaH2(Cp)*": "Ta to 2 N and 4 Ta; H to 1 Ta (×2)", "TaH2*": "Ta to 2 N and 4 Ta; H to 1 Ta (×2)", "(Cp)*": "C to 1 Ta (×2); C to 2 Ta; C to 3 Ta"}, "along_the_path": {"before": {"eV_against_the_top_on_the_structures_mesh": -0.45, "parting_Ta1–C10_Å": 2.41, "bonded": "Ta to 2 N and 4 Ta; C to 1 Ta; H to 1 Ta (×2)"}, "top": {"eV_against_the_top_on_the_structures_mesh": 0.0, "parting_Ta1–C10_Å": 3.3, "bonded": "Ta to 2 N and 4 Ta; C to 1 Ta (×3); H to 1 Ta (×2)"}, "after": {"eV_against_the_top_on_the_structures_mesh": -0.38, "parting_Ta1–C10_Å": 4.14, "bonded": "Ta to 2 N and 4 Ta; C to 1 Ta (×5); H to 1 Ta (×2)"}}, "at_the_top": {"bonds_to_the_slab_Å": {"Ta1–N(s)": [2.0, 2.02], "Ta1–Ta(s)": [2.77, 2.88, 3.13, 3.2], "C4–Ta(s)": [2.6], "C6–Ta(s)": [2.35], "C8–Ta(s)": [2.76], "H12–Ta(s)": [1.94], "H13–Ta(s)": [2.0]}, "own_bonds_Å": {"C2–C4": 1.43, "C4–C6": 1.44, "C6–C8": 1.43, "C2–C10": 1.4, "C8–C10": 1.43, "Ta1–H12": 1.89, "Ta1–H13": 1.94}, "bader_charge_e": -0.15, "bader_charges_e": {"Ta1": 1.41, "C2": -0.04, "C4": -0.21, "C6": -0.27, "C8": -0.12, "C10": -0.08}, "work_function_eV": {"clean": 4.28, "with_it": 3.93}, "d_band_centre_of_the_bonded_atoms_when_clean_eV": 0.92, "largest_move_of_a_slab_atom_Å": 0.18, "wavenumbers_cm-1": "40i 49 77 100 142 153 175 189 286 497 575 588 624 710 752 771 802 813 826 864 983 991 1030 1052 1096 1100 1219 1236 1321 1328 1330 1391 1426 1451 3030 3079 3108 3120 3134", "structure_Å": "Ta1 0.00 0.00 0.92; C2 -1.54 -3.09 2.43; H3 -0.54 -3.45 2.64; C4 -2.55 -3.84 1.73; H5 -2.51 -4.92 1.57; C6 -3.73 -3.03 1.68; H7 -4.75 -3.37 1.49; C8 -3.39 -1.75 2.22; H9 -4.08 -0.92 2.35; C10 -2.06 -1.83 2.73; H11 -1.55 -1.04 3.29; H12 1.84 0.12 1.33; H13 0.22 1.92 1.09; Ta(s) -1.62 0.13 -1.31; Ta(s) 0.40 -2.51 -0.89; Ta(s) 0.34 2.72 -0.73; N(s) 0.45 0.67 -0.92; Ta(s) 2.51 0.05 -0.49; N(s) -1.08 -1.43 0.04; Ta(s) -2.86 -2.39 -0.41"}}, "run_times": ["a search for a fragment's poses with the learned potential PET-MAD (109 atoms): 1,049 s on 16 vCPUs (Intel Xeon).", "a search for a step's saddles with the learned potential PET-MAD (109 atoms): 4,106 s on 16 vCPUs (Intel Xeon).", "rev-vdW-DF2 search for a saddle and its ends in our DFT code, with the learned potential PET-MAD choosing the steps, 2 runs (109 atoms): 1,897 to 3,553 s each on 16 vCPUs (Intel Xeon).", "rev-vdW-DF2 relaxation of a slab in our DFT code (96 atoms): 72 s on 16 vCPUs (AMD EPYC).", "rev-vdW-DF2 single point on a slab in our DFT code, with a search for lower electronic states, 3 runs (96 to 109 atoms): 88 to 1,896 s each on 16 vCPUs (AMD EPYC, Intel Xeon).", "r²SCAN+rVV10 single point on a slab in our DFT code, with a search for lower electronic states, 2 runs (96 to 109 atoms): 280 to 536 s each on 16 vCPUs (AMD EPYC, Intel Xeon).", "optB88-vdW single point on a slab in our DFT code, with a search for lower electronic states, 2 runs (96 to 109 atoms): 127 to 193 s each on 16 vCPUs (AMD EPYC, Intel Xeon).", "RPBE single point on a slab in our DFT code, with a search for lower electronic states, 2 runs (96 to 109 atoms): 103 to 156 s each on 16 vCPUs (Intel Xeon).", "searches for saddles and their ends with a learned potential, and not DFT (109 atoms): 37 s on one shared H100.", "rev-vdW-DF2 force constants of an adsorbate by finite differences in our DFT code, 3 runs (109 atoms): 857 to 1,306 s each on 16 vCPUs (Intel Xeon)."]}